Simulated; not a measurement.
{"formula": "Tl2Sr(SeO4)2", "space_group": "R-3m", "property": "dielectric response", "method": {"name": "r²SCAN perturbation theory, at 0 K", "program": "dft", "known_error": "In our tests against measurements, in r²SCAN, electronic permittivities of main-group and closed-shell compounds were typically 4% too high (65 crystals)."}, "notes": ["The indices and the reflectance, at normal incidence, hold well below the gap and above the vibrations, and the polarisability is by Clausius and Mossotti's relation. A single permittivity is a mean over directions, and the single index and the reflectance follow from the mean electronic permittivity. The principal indices are listed lowest first, and the birefringence is their spread.", "Tensors have x along a and y in the plane of a and b, and a Born tensor is that of the atom at its site's listed position, with a row for each direction of the field. An element's sites are numbered in the structure's order.", "The listed frequencies are harmonic, at Γ and transverse, with each degenerate set given once, and a negative one is imaginary. Stability away from Γ wasn't calculated.", "The values leave out spin–orbit coupling.", "The remaining notes are on the crystal's structure and ground state.", "The gap in r²SCAN is typically 20 to 30% too narrow, by our tests."], "caution": "Some of these results are doubtful; see the notes after them.", "values": {"static_permittivity": null, "electronic_permittivity": 3.5, "ionic_permittivity": null, "refractive_index": 1.87, "principal_refractive_indices": [1.86, 1.86, 1.896], "birefringence": 0.036, "reflectance_below_the_gap": 0.092, "electronic_polarisability_Å3_per_formula_unit": 23.1, "static_permittivity_tensor": null, "electronic_permittivity_tensor": [[3.46, 0, 0], [0, 3.46, 0], [0, 0, 3.59]], "born_charges_e": [{"site": "Tl", "mean": 1.94, "tensor": [[1.82, 0, 0], [0, 1.82, 0], [0, 0, 2.19]]}, {"site": "Sr", "mean": 2.6, "tensor": [[2.68, 0, 0], [0, 2.68, 0], [0, 0, 2.44]]}, {"site": "Se", "mean": 3.43, "tensor": [[3.51, 0, 0], [0, 3.51, 0], [0, 0, 3.27]]}, {"site": "O1", "mean": -1.6, "tensor": [[-1.15, 0, 0], [0, -1.15, 0], [0, 0, -2.49]]}, {"site": "O2", "mean": -1.69, "tensor": [[-2.0, 0.27, 0.23], [0.27, -1.69, -0.13], [0.34, -0.2, -1.4]]}], "infrared_active_frequencies_cm-1": [-59, 45, 79, 148, 162, 335, 375, 421, 830, 840, 871], "permittivity_that_each_adds": null, "other_optical_frequencies_cm-1": [48, 56, 93, 115, 115, 118, 118, 328, 395, 459, 833, 839, 866], "highest_polar_longitudinal_frequency_cm-1": 918}, "structure": {"cell": {"a": 5.749, "c": 22.287}, "sites": [["Tl", "6c", 0, 0, 0.2017], ["Sr", "3a", 0, 0, 0], ["Se", "6c", 0, 0, 0.3954], ["O", "6c", 0, 0, 0.3216], ["O", "18h", 0.1566, 0.8434, 0.5802]], "relaxed_in": "r²SCAN", "starting_structure": "a calculated one from the Materials Cloud three-dimensional crystals database, as copied in the data set Massive Atomic Diversity"}, "ground_state": {"method": "r²SCAN", "program": "dft", "energy_above_hull_meV_per_atom": 0, "magnetic_order": "none"}, "notes_on_the_results": {"notes": ["The static permittivity is too unsure to count as a result. A vibration at Γ is imaginary, at 59i cm⁻¹, so in r²SCAN the crystal would distort, unless zero-point motion or heat holds it. The ions' response holds only at a minimum. Moving the atoms along the vibration at 59i cm⁻¹ would lower the space group to Cm or C2, or further, depending on how its components are combined. From the electrons and the real vibrations alone, the static permittivity would be 14.6 in the plane of a and b and 11.0 along c, with a mean of 13.4. That leaves out a polar vibration that came out imaginary or at zero, so a real crystal's value may be far higher for a field along that vibration's dipole.", "The lowest optical vibration's kinetic energy is 59% O and 36% Sr, and the highest one's 81% O and 19% Se.", "By site, the lowest vibration's kinetic energy is 42% O1, 36% Sr and 18% O2.", "The structure's symmetry forbids piezoelectricity."]}, "run_times": {"this_property": ["r²SCAN DFPT Γ-point phonons, permittivity and Born charges with their ground state (13 atoms, 49 k-points, further k-points of its own for the field's response): 22 s on 16 vCPUs (AMD EPYC)."]}}